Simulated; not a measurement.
{"series": "on Si₀.₅Ge₀.₅(100)-(2×1), with one H on each dimer atom: MMe₃ binds at Si–H and loses Me as CH₄", "what_changes": "the central atom M", "about": "These values are gathered from the members' own records, and the series may have further members that aren't given here. A pair of members is compared in the methods that have both. The methods disagree on it if two put it in opposite orders, each by more than any stated margin, and it's otherwise too close to tell if one is within that margin. Signs are counted likewise. A percentage is null where the mean size is within the margin. Agreement between methods doesn't show that they're right.", "quantities": [{"quantity": "the barrier from the lowest earlier minimum on the surface to the saddle, in eV", "methods_and_checks": ["Plane-wave PAW DFT on slabs in the DFT code, with no zero-point terms. A learned potential proposed the structures, r²SCAN+rVV10 converged them, and any other method is a single point on those. This sort of step hasn't been checked against measurements. Where 17 of our saddles' energies from the gas were set against experiments, mostly for small molecules on silicon and metals, r²SCAN+rVV10 was off by 0.38 eV on average (70% of their mean size), and too low in 16. On the same structures the error was 0.30 eV (55%) in rev-vdW-DF2, 0.28 eV (51%) in RPBE. RPBE has no dispersion term, so can put a state that dispersion binds, as it does a large adsorbed molecule, far too high. The methods' agreement is therefore also counted without it. A value “on a cluster” is a hybrid's on the slab, corrected to the named method on a cluster that is cut from it, and so isn't independent of that hybrid's."], "members": [{"member": "Al (monomer)", "r²SCAN+rVV10": 0.91, "CCSD(T) on a cluster": 1.23, "HSE06-D3(BJ)": 0.95, "rev-vdW-DF2": 0.89, "RPBE": 0.95, "ωB97M-V": 1.28}, {"member": "Ga", "r²SCAN+rVV10": 1.05, "CCSD(T) on a cluster": 1.33, "HSE06-D3(BJ)": 1.1, "rev-vdW-DF2": 1.02, "RPBE": 1.14, "ωB97M-V": 1.4}, {"member": "In", "r²SCAN+rVV10": 1.03, "CCSD(T) on a cluster": 1.32, "HSE06-D3(BJ)": 1.08, "rev-vdW-DF2": 1.01, "RPBE": 1.2, "ωB97M-V": 1.37}], "agreement": {"margin": 0.03, "all methods but CCSD(T) on a cluster and RPBE": {"on_each_member's_sign": {"agree": 3, "disagree": 0}, "on_each_pair's_order": {"agree": 2, "disagree": 0, "too_close_to_tell": 1}}, "all methods": {"on_each_member's_sign": {"agree": 3, "disagree": 0}, "on_each_pair's_order": {"agree": 2, "disagree": 0, "too_close_to_tell": 1}}, "HSE06-D3(BJ) against r²SCAN+rVV10": {"on_each_member's_sign": {"agree": 3, "disagree": 0}, "on_each_pair's_order": {"agree": 2, "disagree": 0, "too_close_to_tell": 1}, "mean_difference": 0.0467, "mean_absolute_difference_as_percent_of_the_mean_size": 4.7, "mean_absolute_difference_in_changes_between_members_as_percent_of_their_mean_size": 7.1}, "rev-vdW-DF2 against r²SCAN+rVV10": {"on_each_member's_sign": {"agree": 3, "disagree": 0}, "on_each_pair's_order": {"agree": 2, "disagree": 0, "too_close_to_tell": 1}, "mean_difference": -0.0233, "mean_absolute_difference_as_percent_of_the_mean_size": 2.3, "mean_absolute_difference_in_changes_between_members_as_percent_of_their_mean_size": 7.1}, "ωB97M-V against r²SCAN+rVV10": {"on_each_member's_sign": {"agree": 3, "disagree": 0}, "on_each_pair's_order": {"agree": 2, "disagree": 0, "too_close_to_tell": 1}, "mean_difference": 0.353, "mean_absolute_difference_as_percent_of_the_mean_size": 35.5, "mean_absolute_difference_in_changes_between_members_as_percent_of_their_mean_size": 21.4}, "CCSD(T) on a cluster against r²SCAN+rVV10": {"on_each_member's_sign": {"agree": 3, "disagree": 0}, "on_each_pair's_order": {"agree": 2, "disagree": 0, "too_close_to_tell": 1}, "mean_difference": 0.297, "mean_absolute_difference_as_percent_of_the_mean_size": 29.8, "mean_absolute_difference_in_changes_between_members_as_percent_of_their_mean_size": 28.6}, "RPBE against r²SCAN+rVV10": {"on_each_member's_sign": {"agree": 3, "disagree": 0}, "on_each_pair's_order": {"agree": 2, "disagree": 0, "too_close_to_tell": 1}, "mean_difference": 0.1, "mean_absolute_difference_as_percent_of_the_mean_size": 10.0, "mean_absolute_difference_in_changes_between_members_as_percent_of_their_mean_size": 92.9}}}, {"quantity": "the largest rise on the whole way from the reactants to the products, any desorption included, in eV", "methods_and_checks": ["Plane-wave PAW DFT on slabs in the DFT code, with no zero-point terms. A learned potential proposed the structures, r²SCAN+rVV10 converged them, and any other method is a single point on those. This sort of step hasn't been checked against measurements. Where 17 of our saddles' energies from the gas were set against experiments, mostly for small molecules on silicon and metals, r²SCAN+rVV10 was off by 0.38 eV on average (70% of their mean size), and too low in 16. On the same structures the error was 0.30 eV (55%) in rev-vdW-DF2, 0.28 eV (51%) in RPBE. RPBE has no dispersion term, so can put a state that dispersion binds, as it does a large adsorbed molecule, far too high. The methods' agreement is therefore also counted without it. A value “on a cluster” is a hybrid's on the slab, corrected to the named method on a cluster that is cut from it, and so isn't independent of that hybrid's."], "members": [{"member": "Al (monomer)", "r²SCAN+rVV10": 0.91, "CCSD(T) on a cluster": 1.23, "HSE06-D3(BJ)": 0.95, "rev-vdW-DF2": 0.89, "RPBE": 1.19, "ωB97M-V": 1.28}, {"member": "Ga", "r²SCAN+rVV10": 1.05, "CCSD(T) on a cluster": 1.33, "HSE06-D3(BJ)": 1.1, "rev-vdW-DF2": 1.02, "RPBE": 1.5, "ωB97M-V": 1.4}, {"member": "In", "r²SCAN+rVV10": 1.03, "CCSD(T) on a cluster": 1.32, "HSE06-D3(BJ)": 1.08, "rev-vdW-DF2": 1.01, "RPBE": 1.53, "ωB97M-V": 1.37}], "agreement": {"margin": 0.03, "all methods but CCSD(T) on a cluster and RPBE": {"on_each_member's_sign": {"agree": 3, "disagree": 0}, "on_each_pair's_order": {"agree": 2, "disagree": 0, "too_close_to_tell": 1}}, "all methods": {"on_each_member's_sign": {"agree": 3, "disagree": 0}, "on_each_pair's_order": {"agree": 2, "disagree": 0, "too_close_to_tell": 1}}, "HSE06-D3(BJ) against r²SCAN+rVV10": {"on_each_member's_sign": {"agree": 3, "disagree": 0}, "on_each_pair's_order": {"agree": 2, "disagree": 0, "too_close_to_tell": 1}, "mean_difference": 0.0467, "mean_absolute_difference_as_percent_of_the_mean_size": 4.7, "mean_absolute_difference_in_changes_between_members_as_percent_of_their_mean_size": 7.1}, "rev-vdW-DF2 against r²SCAN+rVV10": {"on_each_member's_sign": {"agree": 3, "disagree": 0}, "on_each_pair's_order": {"agree": 2, "disagree": 0, "too_close_to_tell": 1}, "mean_difference": -0.0233, "mean_absolute_difference_as_percent_of_the_mean_size": 2.3, "mean_absolute_difference_in_changes_between_members_as_percent_of_their_mean_size": 7.1}, "ωB97M-V against r²SCAN+rVV10": {"on_each_member's_sign": {"agree": 3, "disagree": 0}, "on_each_pair's_order": {"agree": 2, "disagree": 0, "too_close_to_tell": 1}, "mean_difference": 0.353, "mean_absolute_difference_as_percent_of_the_mean_size": 35.5, "mean_absolute_difference_in_changes_between_members_as_percent_of_their_mean_size": 21.4}, "CCSD(T) on a cluster against r²SCAN+rVV10": {"on_each_member's_sign": {"agree": 3, "disagree": 0}, "on_each_pair's_order": {"agree": 2, "disagree": 0, "too_close_to_tell": 1}, "mean_difference": 0.297, "mean_absolute_difference_as_percent_of_the_mean_size": 29.8, "mean_absolute_difference_in_changes_between_members_as_percent_of_their_mean_size": 28.6}, "RPBE against r²SCAN+rVV10": {"on_each_member's_sign": {"agree": 3, "disagree": 0}, "on_each_pair's_order": {"agree": 2, "disagree": 0, "too_close_to_tell": 1}, "mean_difference": 0.41, "mean_absolute_difference_as_percent_of_the_mean_size": 41.1, "mean_absolute_difference_in_changes_between_members_as_percent_of_their_mean_size": 157.1}}}, {"quantity": "the saddle's energy from the gas, in eV", "methods_and_checks": ["Plane-wave PAW DFT on slabs in the DFT code, with no zero-point terms. A learned potential proposed the structures, r²SCAN+rVV10 converged them, and any other method is a single point on those. This sort of step hasn't been checked against measurements. Where 17 of our saddles' energies from the gas were set against experiments, mostly for small molecules on silicon and metals, r²SCAN+rVV10 was off by 0.38 eV on average (70% of their mean size), and too low in 16. On the same structures the error was 0.30 eV (55%) in rev-vdW-DF2, 0.28 eV (51%) in RPBE. RPBE has no dispersion term, so can put a state that dispersion binds, as it does a large adsorbed molecule, far too high. The methods' agreement is therefore also counted without it. A value “on a cluster” is a hybrid's on the slab, corrected to the named method on a cluster that is cut from it, and so isn't independent of that hybrid's."], "members": [{"member": "Al (monomer)", "r²SCAN+rVV10": 0.4, "CCSD(T) on a cluster": 0.67, "HSE06-D3(BJ)": 0.31, "rev-vdW-DF2": 0.42, "RPBE": 1.19, "ωB97M-V": 0.71}, {"member": "Ga", "r²SCAN+rVV10": 0.57, "CCSD(T) on a cluster": 0.78, "HSE06-D3(BJ)": 0.5, "rev-vdW-DF2": 0.59, "RPBE": 1.5, "ωB97M-V": 0.87}, {"member": "In", "r²SCAN+rVV10": 0.5, "CCSD(T) on a cluster": 0.72, "HSE06-D3(BJ)": 0.42, "rev-vdW-DF2": 0.55, "RPBE": 1.53, "ωB97M-V": 0.8}], "agreement": {"margin": 0.03, "all methods but CCSD(T) on a cluster and RPBE": {"on_each_member's_sign": {"agree": 3, "disagree": 0}, "on_each_pair's_order": {"agree": 3, "disagree": 0}}, "all methods": {"on_each_member's_sign": {"agree": 3, "disagree": 0}, "on_each_pair's_order": {"agree": 2, "disagree": 0, "too_close_to_tell": 1}}, "HSE06-D3(BJ) against r²SCAN+rVV10": {"on_each_member's_sign": {"agree": 3, "disagree": 0}, "on_each_pair's_order": {"agree": 3, "disagree": 0}, "mean_difference": -0.08, "mean_absolute_difference_as_percent_of_the_mean_size": 16.3, "mean_absolute_difference_in_changes_between_members_as_percent_of_their_mean_size": 11.8}, "rev-vdW-DF2 against r²SCAN+rVV10": {"on_each_member's_sign": {"agree": 3, "disagree": 0}, "on_each_pair's_order": {"agree": 3, "disagree": 0}, "mean_difference": 0.03, "mean_absolute_difference_as_percent_of_the_mean_size": 6.1, "mean_absolute_difference_in_changes_between_members_as_percent_of_their_mean_size": 17.6}, "ωB97M-V against r²SCAN+rVV10": {"on_each_member's_sign": {"agree": 3, "disagree": 0}, "on_each_pair's_order": {"agree": 3, "disagree": 0}, "mean_difference": 0.303, "mean_absolute_difference_as_percent_of_the_mean_size": 61.9, "mean_absolute_difference_in_changes_between_members_as_percent_of_their_mean_size": 5.9}, "CCSD(T) on a cluster against r²SCAN+rVV10": {"on_each_member's_sign": {"agree": 3, "disagree": 0}, "on_each_pair's_order": {"agree": 3, "disagree": 0}, "mean_difference": 0.233, "mean_absolute_difference_as_percent_of_the_mean_size": 47.6, "mean_absolute_difference_in_changes_between_members_as_percent_of_their_mean_size": 35.3}, "RPBE against r²SCAN+rVV10": {"on_each_member's_sign": {"agree": 3, "disagree": 0}, "on_each_pair's_order": {"agree": 2, "disagree": 0, "too_close_to_tell": 1}, "mean_difference": 0.917, "mean_absolute_difference_as_percent_of_the_mean_size": 187.1, "mean_absolute_difference_in_changes_between_members_as_percent_of_their_mean_size": 141.2}}}, {"quantity": "the adsorption energy, in eV", "methods_and_checks": ["Plane-wave PAW DFT on slabs in the DFT code, with no zero-point terms. A learned potential proposed the structures, r²SCAN+rVV10 converged them, and any other method is a single point on those. This sort of step hasn't been checked against measurements. Where 17 of our saddles' energies from the gas were set against experiments, mostly for small molecules on silicon and metals, r²SCAN+rVV10 was off by 0.38 eV on average (70% of their mean size), and too low in 16. On the same structures the error was 0.30 eV (55%) in rev-vdW-DF2, 0.28 eV (51%) in RPBE. RPBE has no dispersion term, so can put a state that dispersion binds, as it does a large adsorbed molecule, far too high. The methods' agreement is therefore also counted without it. A value “on a cluster” is a hybrid's on the slab, corrected to the named method on a cluster that is cut from it, and so isn't independent of that hybrid's."], "members": [{"member": "Al (monomer)", "r²SCAN+rVV10": -0.52, "CCSD(T) on a cluster": -0.56, "HSE06-D3(BJ)": -0.64, "rev-vdW-DF2": -0.47, "RPBE": 0.24, "ωB97M-V": -0.57}, {"member": "Ga", "r²SCAN+rVV10": -0.49, "CCSD(T) on a cluster": -0.55, "HSE06-D3(BJ)": -0.6, "rev-vdW-DF2": -0.43, "RPBE": 0.36, "ωB97M-V": -0.53}, {"member": "In", "r²SCAN+rVV10": -0.53, "CCSD(T) on a cluster": -0.59, "HSE06-D3(BJ)": -0.66, "rev-vdW-DF2": -0.46, "RPBE": 0.34, "ωB97M-V": -0.58}], "agreement": {"margin": 0.03, "all methods but CCSD(T) on a cluster and RPBE": {"on_each_member's_sign": {"agree": 3, "disagree": 0}, "on_each_pair's_order": {"agree": 0, "disagree": 0, "too_close_to_tell": 3}}, "all methods": {"on_each_member's_sign": {"agree": 0, "disagree": 3}, "on_each_pair's_order": {"agree": 0, "disagree": 0, "too_close_to_tell": 3}}, "HSE06-D3(BJ) against r²SCAN+rVV10": {"on_each_member's_sign": {"agree": 3, "disagree": 0}, "on_each_pair's_order": {"agree": 1, "disagree": 0, "too_close_to_tell": 2}, "mean_difference": -0.12, "mean_absolute_difference_as_percent_of_the_mean_size": 23.4, "mean_absolute_difference_in_changes_between_members_as_percent_of_their_mean_size": null}, "rev-vdW-DF2 against r²SCAN+rVV10": {"on_each_member's_sign": {"agree": 3, "disagree": 0}, "on_each_pair's_order": {"agree": 0, "disagree": 0, "too_close_to_tell": 3}, "mean_difference": 0.06, "mean_absolute_difference_as_percent_of_the_mean_size": 11.7, "mean_absolute_difference_in_changes_between_members_as_percent_of_their_mean_size": null}, "ωB97M-V against r²SCAN+rVV10": {"on_each_member's_sign": {"agree": 3, "disagree": 0}, "on_each_pair's_order": {"agree": 1, "disagree": 0, "too_close_to_tell": 2}, "mean_difference": -0.0467, "mean_absolute_difference_as_percent_of_the_mean_size": 9.1, "mean_absolute_difference_in_changes_between_members_as_percent_of_their_mean_size": null}, "CCSD(T) on a cluster against r²SCAN+rVV10": {"on_each_member's_sign": {"agree": 3, "disagree": 0}, "on_each_pair's_order": {"agree": 1, "disagree": 0, "too_close_to_tell": 2}, "mean_difference": -0.0533, "mean_absolute_difference_as_percent_of_the_mean_size": 10.4, "mean_absolute_difference_in_changes_between_members_as_percent_of_their_mean_size": null}, "RPBE against r²SCAN+rVV10": {"on_each_member's_sign": {"agree": 0, "disagree": 3}, "on_each_pair's_order": {"agree": 0, "disagree": 0, "too_close_to_tell": 3}, "mean_difference": 0.827, "mean_absolute_difference_as_percent_of_the_mean_size": 161.0, "mean_absolute_difference_in_changes_between_members_as_percent_of_their_mean_size": null}}}, {"quantity": "the reaction energy, in eV", "methods_and_checks": ["Plane-wave PAW DFT on slabs in the DFT code, with no zero-point terms. A learned potential proposed the structures, r²SCAN+rVV10 converged them, and any other method is a single point on those. This sort of step hasn't been checked against measurements. Where 17 of our saddles' energies from the gas were set against experiments, mostly for small molecules on silicon and metals, r²SCAN+rVV10 was off by 0.38 eV on average (70% of their mean size), and too low in 16. On the same structures the error was 0.30 eV (55%) in rev-vdW-DF2, 0.28 eV (51%) in RPBE. RPBE has no dispersion term, so can put a state that dispersion binds, as it does a large adsorbed molecule, far too high. The methods' agreement is therefore also counted without it. A value “on a cluster” is a hybrid's on the slab, corrected to the named method on a cluster that is cut from it, and so isn't independent of that hybrid's."], "members": [{"member": "Al (monomer)", "r²SCAN+rVV10": -0.7, "CCSD(T) on a cluster": -0.73, "HSE06-D3(BJ)": -0.87, "rev-vdW-DF2": -0.73, "RPBE": -0.44, "ωB97M-V": -0.63}, {"member": "Ga", "r²SCAN+rVV10": -0.95, "CCSD(T) on a cluster": -0.93, "HSE06-D3(BJ)": -1.09, "rev-vdW-DF2": -0.95, "RPBE": -0.63, "ωB97M-V": -0.88}, {"member": "In", "r²SCAN+rVV10": -1.26, "CCSD(T) on a cluster": -1.24, "HSE06-D3(BJ)": -1.43, "rev-vdW-DF2": -1.23, "RPBE": -0.75, "ωB97M-V": -1.19}], "agreement": {"margin": 0.03, "all methods but CCSD(T) on a cluster and RPBE": {"on_each_member's_sign": {"agree": 3, "disagree": 0}, "on_each_pair's_order": {"agree": 3, "disagree": 0}}, "all methods": {"on_each_member's_sign": {"agree": 3, "disagree": 0}, "on_each_pair's_order": {"agree": 3, "disagree": 0}}, "HSE06-D3(BJ) against r²SCAN+rVV10": {"on_each_member's_sign": {"agree": 3, "disagree": 0}, "on_each_pair's_order": {"agree": 3, "disagree": 0}, "mean_difference": -0.16, "mean_absolute_difference_as_percent_of_the_mean_size": 16.5, "mean_absolute_difference_in_changes_between_members_as_percent_of_their_mean_size": 5.4}, "rev-vdW-DF2 against r²SCAN+rVV10": {"on_each_member's_sign": {"agree": 3, "disagree": 0}, "on_each_pair's_order": {"agree": 3, "disagree": 0}, "mean_difference": 0.0, "mean_absolute_difference_as_percent_of_the_mean_size": 2.1, "mean_absolute_difference_in_changes_between_members_as_percent_of_their_mean_size": 10.7}, "ωB97M-V against r²SCAN+rVV10": {"on_each_member's_sign": {"agree": 3, "disagree": 0}, "on_each_pair's_order": {"agree": 3, "disagree": 0}, "mean_difference": 0.07, "mean_absolute_difference_as_percent_of_the_mean_size": 7.2, "mean_absolute_difference_in_changes_between_members_as_percent_of_their_mean_size": 0.0}, "CCSD(T) on a cluster against r²SCAN+rVV10": {"on_each_member's_sign": {"agree": 3, "disagree": 0}, "on_each_pair's_order": {"agree": 3, "disagree": 0}, "mean_difference": 0.00333, "mean_absolute_difference_as_percent_of_the_mean_size": 2.4, "mean_absolute_difference_in_changes_between_members_as_percent_of_their_mean_size": 8.9}, "RPBE against r²SCAN+rVV10": {"on_each_member's_sign": {"agree": 3, "disagree": 0}, "on_each_pair's_order": {"agree": 3, "disagree": 0}, "mean_difference": 0.363, "mean_absolute_difference_as_percent_of_the_mean_size": 37.5, "mean_absolute_difference_in_changes_between_members_as_percent_of_their_mean_size": 44.6}}}]}